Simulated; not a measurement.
{"formula": "Sr2MgNbO6", "space_group": "Fm-3m", "property": "orbital make-up of the electronic states", "method": {"name": "r²SCAN, with Löwdin's projections of the states", "program": "our DFT code", "known_error": "In our tests on 61 crystals, our DFT code and VASP agreed within 0.05 eV on a centre and 1 point on a share nine times in ten, but another choice of orbitals often changes a share by 10 to 60% of itself, and typically moves a centre by 0.1 eV, or by 0.3 for an early metal's d and 0.7 for a metal's p."}, "notes": ["Our DFT code projects the states on free atoms' orbitals, made orthogonal by Löwdin's method, and our own script averages over energy, so counts and shares are approximate.", "A shell's centre is the mean energy of the middle 80% of its filled states, over all its element's atoms, and its marks are the means around their 10% and 90% points. Its count includes its share of the bonds, so a formally empty shell has one too.", "What a shell has below the lowest energy that is counted, as in the 2s bands of N, O and F, is left out, so its count can be short.", "Energies are from the Fermi level, and states are counted down to −12 eV. A shell may have gaps between its marks, so its centre is a mean and needn't be a level. Weight in a distant band can pull a mark far out, and the centre too.", "Densities of states are of both spins, and are converged to about 5%, except beside narrow peaks and in dips. Those at the Fermi level are averaged over about 0.1 eV, so beside a steep edge they take in its tail.", "The rest of the states lies in shells that aren't named, such as most elements' outer s, or in no orbital, as between the atoms. Most metals' empty p shells aren't projected on, so their neighbours' counts and shares take in part of that weight.", "The empty d shell of Sr is projected on for the shares, and not for the counts.", "The d shell of Sr is wide enough to take in part of the neighbours' states, so its weight at the Fermi level can be too high.", "The remaining notes are on the crystal's structure and ground state.", "r²SCAN can give a metal moments that are too large, or that the real one lacks, and can choose the wrong order."], "caution": "The crystal's structure or ground state is in some doubt; see the notes after the results.", "structure": {"cell": {"a": 8.004}, "sites": [["Sr", "8c", 0.25, 0.25, 0.25], ["Mg", "4a", 0, 0, 0], ["Nb", "4b", 0.5, 0.5, 0.5], ["O", "24e", 0.2537, 0, 0]], "relaxed_in": "r²SCAN", "starting_structure": "a calculated one from the Open Quantum Materials Database"}, "values": {"filled_shells": {"Nb 4d": {"electrons_per_atom": 2.6, "centre_eV": -3.46, "lower_mark_eV": -4.2, "upper_mark_eV": -2.4}, "O 2p": {"electrons_per_atom": 5.1, "centre_eV": -1.86, "lower_mark_eV": -3.8, "upper_mark_eV": -0.4}}, "states_at_the_fermi_level_per_eV_per_atom": 0.32, "mean_states_per_eV_per_atom_in_ranges_from_the_fermi_level": {"−1.5 to 0 eV": 0.93, "−0.3 to 0 eV": 0.65, "0 to 0.3 eV": 0.26, "0 to 1.5 eV": 0.067}, "shares_at_the_fermi_level_percent": {"O 2p": 96, "Sr 4d": 2, "the rest": 1}, "states_at_the_fermi_level_per_eV_per_atom_of_its_element": {"Sr 4d": 0.032, "Nb 4d": 0.007, "O 2p": 0.51}}, "ground_state": {"method": "r²SCAN", "program": "our DFT code", "energy_above_hull_meV_per_atom": 91, "magnetic_order": "ferromagnetic"}, "notes_on_the_results": {"notes": ["Within 1.5 eV of the Fermi level the density of states, per eV and atom and averaged over about 0.1 eV, is highest (1.26) at −0.65 eV. It stays above half of that from −2.33 to −0.18 eV, which reaches beyond those 1.5 eV. Within 1.5 eV of the Fermi level it is lowest (0.000) at the upper end of that range.", "The remaining notes are on the crystal's structure and ground state.", "The crystal's carriers and moments are those of holes in its anions' p bands. A functional without exact exchange spreads such holes too far, and so can a hybrid on the same symmetric structure. A real crystal would probably trap them, on single anions or in bonds between two, and not be a magnetic metal."]}, "run_times": {"this_property": ["Our DFT code, r²SCAN single point with density of states, 2 runs (10 atoms, 8×8×8 k-mesh, 14×14×14 k-mesh for the density of states, spin-polarised): 15 s each on 16 vCPUs (AMD EPYC).", "Of these, the runs added for the analysis of the shells (methods run: r²SCAN) used 4.0 vCPU-minutes.", "Of these, the runs added for the analysis of the Fermi level (methods run: r²SCAN) used 4.0 vCPU-minutes.", "A calculation may also rest on runs that weren't added for it."]}}